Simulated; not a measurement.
{"formula": "TbB2", "space_group": "P6/mmm", "property": "relaxed structure and ground state", "method": {"name": "PBE", "program": "our DFT code", "in_general": "The crystal is relaxed with density functional theory in our DFT code, a plane-wave PAW code, using PBE, a GGA functional, with spin. DFT starts from a learned potential's guess (PET-MAD or PET-OMat) where that lies near the starting structure, and from the starting structure too where the guess goes far. A few collinear magnetic orders are tried wherever a moment survives, and the relaxation keeps the starting symmetry unless such an order lowers it. All this is at 0 K, for perfectly ordered crystals, without zero-point energy, spin–orbit coupling, a Hubbard U or long-range dispersion forces.", "caveats": ["Holding 4f in the core can leave false steps in formation energy against La and Lu, which keep it in the valence. We haven't measured them in PBE. A frozen 4f shell overstates the lanthanides' contraction. In our r²SCAN tests against measured cells, insulators' volumes were typically 2% too large with Pr or Nd and 1 to 2% too small with Dy to Tm, against 0.5% too large with Y, La or Lu.", "Our PAW files hold the 4f electrons of Tb in the core, as those of a trivalent ion, so its 4f moments and levels are left out unless a method treats that shell by name."]}, "notes": ["Tb is calculated as trivalent, with its 4f electrons held in the core, so their moment and levels are left out. Its PAW file is pslibrary's, regenerated by Quantum ESPRESSO 7.5's atomic code with an added f projector that was set by agreement with VASP.", "Holding 4f in the core can leave false steps in formation energy against La and Lu, which keep it in the valence. We haven't measured them in PBE. A frozen 4f shell overstates the lanthanides' contraction. In our r²SCAN tests against measured cells, insulators' volumes were typically 2% too large with Pr or Nd and 1 to 2% too small with Dy to Tm, against 0.5% too large with Y, La or Lu."], "structure": {"cell": {"a": 3.303, "c": 3.905}, "sites": [["Tb", "1a", 0, 0, 0], ["B", "2d", "1/3", "2/3", 0.5]], "relaxed_in": "PBE", "starting_structure": "a measured one from the Crystallography Open Database", "before_relaxation": {"space_group": "P6/mmm", "cell": {"a": 3.296, "c": 3.889}, "sites": [["Tb", "1a", 0, 0, 0], ["B", "2d", "1/3", "2/3", 0.5]]}}, "values": {"volume_Å3_per_atom": 12.3, "density_g_per_cm3": 8.13, "formation_energy_eV_per_atom": -0.529, "band_gap_eV": 0.0, "magnetic_order_without_4f_moments": "none"}, "measured": ["Measured at an unlisted temperature: a = 3.296 Å and c = 3.889 Å (High Temperatures-High Pressures 22, 453, 1990; COD 1510844). The relaxed volume is 0.8% larger."], "notes_on_the_results": {"notes": ["Relaxed TbB₂: space group P6/mmm, 3 atoms in the primitive cell, 12.30 Å³ per atom, 8.13 g/cm³", "Neighbours: Tb has 12 B at 2.73 Å and 6 Tb at 3.30 Å. B has 3 B at 1.91 Å and 6 Tb at 2.73 Å.", "Formation energy: −0.529 eV per atom, from hcp Tb (space group P6_3/mmc) and α-rhombohedral B (space group R-3m).", "Magnetism: no moments. No lower state came from starting with parallel spins. Tb's 4f moment is left out, since its 4f electrons are held in the core.", "Band gap (PBE): none, so it is a metal. The density of states at the Fermi level, averaged over about 0.1 eV, is 0.36 per eV per atom."]}, "run_times": {"this_calculation": ["Our DFT code, PBE single point, 4 runs (3 atoms): from 1 s (294 k-points, spin-polarised) to 2 s (1,089 k-points, spin-polarised, light settings) on 4 vCPUs (AMD EPYC), summing to 5 s.", "Our DFT code, PBE relaxation, 2 runs (3 atoms): 3 s (1,210 k-points, 6 steps) and 9 s (6,800 k-points, 5 steps) on 4 vCPUs (AMD EPYC).", "Our DFT code, PBE single point with band energies (3 atoms, 1,440 k-points, bands at 414 k-points): 2 s on 4 vCPUs (AMD EPYC).", "Together these used 76 vCPU-seconds."]}}